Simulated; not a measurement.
{"formula": "Ca2Ni3RuAs4", "space_group": "P-4m2", "property": "relaxed structure and formation energy", "method": {"name": "r²SCAN", "program": "dft", "known_error": "On magnetic metals in our tests, it missed measured formation enthalpies by 0.08 eV per atom and volumes by 2% on average. Its competing phases and elements may have used any of our builds. Put on one zero, their energies agreed within 0.13 meV per atom in nine of ten, but about one magnetic run in fifty ended in another state."}, "notes": ["A learned potential took the relaxation's first steps, and DFT finished it. No distortion of lower symmetry was looked for, except any that an order of spins or orbitals brings, so the crystal may be unstable against one.", "The hull is built from a list of measured and predicted phases of these elements, in the same method. Most of those were relaxed by a learned potential and then loosely by DFT, which in a few left the potential's cell as it was.", "In our tests the cohesive energies of 22 transition metals missed by 0.4 eV per atom on average, and a compound carries its elements' errors in proportion.", "The states at the Fermi level are averaged over about 0.1 eV.", "A label such as Ni1 counts that element's sites, in the structure's order.", "Our list of phases has no other structure of this formula, so none was compared."], "caution": "Some of these results are doubtful; see the notes after them.", "values": {"formation_energy_eV_per_atom": -0.693, "energy_above_hull_meV_per_atom": 35, "cohesive_energy_eV_per_atom": 4.28, "band_gap_eV": 0.0, "states_at_fermi_level_per_eV_per_atom": 0.55, "unenhanced_sommerfeld_coefficient_mJ_per_K2_per_mol_of_atoms": 1.29, "density_g_per_cm3": 6.62, "volume_Å3_per_atom": 16.49, "magnetic_order": "ferromagnetic", "kind_of_order_is_decided_in_this_method": false, "net_moment_μB_per_formula_unit": 0.67, "dimensions_of_bonding": 3, "is_polar": false, "nearest_neighbours_Å": {"Ni–As": 2.35, "Ru–As": 2.45, "Ca–As": 3.12}, "neighbours": {"Ca": "8 As (4 at 3.12 and 4 at 3.14 Å) and 4 Ni at 3.15 Å [1 more As at 3.83 Å]", "Ni1": "4 As at 2.45 Å and 4 Ru at 2.92 Å [NiAs₄ tetrahedron, angles 107 to 114°]", "Ni2": "5 As (1 at 2.35 and 4 at 2.37 Å) [distorted NiAs₅ square pyramid]", "Ru": "4 As at 2.45 Å and 4 Ni at 2.92 Å [RuAs₄ tetrahedron, angles 107 to 114°]", "As1 and As2": "4 Ni at 2.37 Å and 4 Ca at 3.12 Å", "As3": "3 Ni (1 at 2.35 and 2 at 2.45 Å), 2 Ru at 2.45 Å and 4 Ca at 3.14 Å"}, "shortest_distances_of_other_pairs_Å": {"Ca–Ru": 3.24, "Ni–Ni": 3.74}, "lowest_mixture_of_other_formulas": [{"formula": "CaNi2As2", "space_group": "I4/mmm", "share_of_atoms": 0.75, "formation_energy_eV_per_atom": -0.726, "structure_is_from": "the Materials Project"}, {"formula": "CaRu2As2", "space_group": "I4/mmm", "share_of_atoms": 0.25, "formation_energy_eV_per_atom": -0.736, "structure_is_from": "the Materials Project"}], "energy_above_that_mixture_meV_per_atom": 35}, "structure": {"cell": {"a": 4.127, "c": 9.684}, "sites": [["Ca", "2g", 0, 0.5, 0.2582], ["Ni", "1a", 0, 0, 0], ["Ni", "2g", 0, 0.5, 0.6204], ["Ru", "1b", 0.5, 0.5, 0], ["As", "1c", 0.5, 0.5, 0.5], ["As", "1d", 0, 0, 0.5], ["As", "2g", 0, 0.5, 0.8627]], "relaxed_in": "r²SCAN", "before_relaxation": {"source": "a calculated one from the Alexandria database", "space_group": "P-4m2", "cell": {"a": 4.143, "c": 9.845}, "sites": [["Ca", "2g", 0, 0.5, 0.2557], ["Ni", "1a", 0, 0, 0], ["Ni", "2g", 0, 0.5, 0.6232], ["Ru", "1b", 0.5, 0.5, 0], ["As", "1c", 0.5, 0.5, 0.5], ["As", "1d", 0, 0, 0.5], ["As", "2g", 0, 0.5, 0.8619]]}}, "notes_on_the_results": {"notes": ["Another state ties with parallel spins, which are shown by convention.", "Through its 8 As, Ca shares faces with 4 Ca and 5 Ni, edges with 4 Ca, 2 Ni and 2 Ru, and corners with 4 Ca, 8 Ni and 4 Ru. Through its 4 As, Ni1 shares edges with 4 Ca and 4 Ru, and corners with 8 Ca and 8 Ni (Ni–As–Ni 114 to 123°). Through its 5 As, Ni2 shares faces with 5 Ca, edges with 4 Ni, and corners with 4 Ca, 6 Ni (Ni–As–Ni 121 to 123°) and 2 Ru. Through its 4 As, Ru shares edges with 4 Ca and 4 Ni, and corners with 8 Ca, 4 Ni and 4 Ru (Ru–As–Ru 114°).", "The formation energy is relative to fcc Ca, ferromagnetic fcc Ni, hcp Ru and black As (not its usual form).", "The magnetic order is undecided, since the lowest states are too close to rank with confidence. DFT often gives a metal weak moments that the real one lacks, so this one's may not be real."]}, "run_times": {"relaxation_and_ground_state": ["The learned potential PET-OMat, first guess at the structure, which DFT may not use (10 atoms): 8 s on 4 vCPUs (AMD EPYC).", "r²SCAN single point, 9 runs: from 15 s (10 atoms, 196 k-points, light settings) to 62 s (20 atoms, 98 k-points, spin-polarised, light settings) on 4 vCPUs, summing to 4.8 min.", "r²SCAN single point, 5 runs (spin-polarised): from 15 s (10 atoms, 576 k-points) to 38 s (20 atoms, 288 k-points) on 16 vCPUs (AMD EPYC), summing to 2.6 min.", "r²SCAN relaxation (10 atoms, 256 k-points, spin-polarised, 5 steps): 22 s on 16 vCPUs (AMD EPYC).", "r²SCAN single point, 2 runs (20 atoms, spin-polarised, light settings): 95 s (108 k-points) and 2.5 min (128 k-points) on 16 vCPUs (AMD EPYC).", "r²SCAN single point with band energies (10 atoms, 576 k-points, bands at 144 k-points, spin-polarised): 49 s on 16 vCPUs (AMD EPYC).", "Together these used 2.4 vCPU-hours."]}}